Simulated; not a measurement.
{"formula": "Cs2Zr(IO3)6", "space_group": "R-3", "property": "elastic stiffness", "method": {"name": "r²SCAN, from the stresses under strains of about 1% with the atoms relaxed, at 0 K", "program": "dft", "known_error": "In our tests of r²SCAN on semiconductors and insulators without moments, the bulk modulus was typically 6% from the measured one (167 crystals), and the shear modulus 4%, mostly too high (57)."}, "notes": ["The constants are the independent ones, in Voigt's notation, with x along a and y in the plane of a and b.", "The first three moduli are a polycrystal's, as Hill's means of Reuss's and Voigt's bounds, and they give the sound speeds and the Debye temperature. The hydrostatic bulk modulus is a single crystal's, in the limit of zero pressure. The minimum conductivity is Cahill's estimate of what vibrations alone would carry in the same solid fully disordered, at high temperature, and isn't the crystal's.", "An elastically stable crystal can still have unstable vibrations.", "The values leave out spin–orbit coupling.", "The remaining notes are on the crystal's structure and ground state.", "The gap in r²SCAN is typically 20 to 30% too narrow, by our tests."], "structure": {"cell": {"a": 11.858, "c": 11.83}, "sites": [["Cs", "6c", 0, 0, 0.3377], ["Zr", "3a", 0, 0, 0], ["I", "18f", 0.0187, 0.398, 0.7788], ["O", "18f", 0.0371, 0.1537, 0.1076], ["O", "18f", 0.0362, 0.5793, 0.3574], ["O", "18f", 0.0601, 0.5416, 0.1297]], "relaxed_in": "r²SCAN", "starting_structure": "a measured one from the Crystallography Open Database"}, "values": {"bulk_modulus_GPa": 24.3, "shear_modulus_GPa": 19.5, "young_modulus_GPa": 46.2, "poisson_ratio": 0.18, "elastically_stable": true, "elastic_constants_GPa": {"C11": 58.9, "C12": 14.8, "C13": 6.5, "C33": 48.0, "C44": 17.9, "C14": -4.2, "C15": 5.6}, "density_g_per_cm3": 4.86, "hydrostatic_bulk_modulus_GPa": 24.0, "bulk_modulus_bounds_GPa": [24.0, 24.6], "shear_modulus_bounds_GPa": [18.3, 20.8], "universal_anisotropy_index": 0.7, "bulk_over_shear_modulus": 1.24, "young_moduli_along_x_y_z_GPa": [50.3, 50.3, 46.9], "linear_compressibilities_along_x_y_z_per_TPa": [12.0, 12.0, 17.6], "longitudinal_sound_speed_km_per_s": 3.22, "transverse_sound_speed_km_per_s": 2.0, "mean_sound_speed_km_per_s": 2.21, "debye_temperature_K": 252, "minimum_lattice_thermal_conductivity_W_per_m_K": 0.59}, "ground_state": {"method": "r²SCAN", "program": "dft", "energy_above_hull_meV_per_atom": 0, "magnetic_order": "none"}, "run_times": {"this_property": ["r²SCAN relaxation in a fixed cell for the elastic constants, 5 runs (27 atoms, 54 k-points): from 20 s (5 steps) to 62 s (7 steps) on 16 vCPUs (AMD EPYC), summing to 3.6 min."]}}